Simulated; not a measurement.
{"formula": "NdAu3Al7", "space_group": "R-3c", "property": "orbital make-up of the electronic states", "method": {"name": "r²SCAN, with Löwdin's projections of the states", "program": "our DFT code", "known_error": "In our tests on 61 crystals, our DFT code and VASP agreed within 0.05 eV on a centre and 1 point on a share nine times in ten, but another choice of orbitals often changes a share by 10 to 60% of itself, and typically moves a centre by 0.1 eV, or by 0.3 for an early metal's d and 0.7 for a metal's p."}, "notes": ["Our DFT code projects the states on free atoms' orbitals, made orthogonal by Löwdin's method, and our own script averages over energy, so counts and shares are approximate.", "A shell's centre is the mean energy of the middle 80% of its filled states, over all its element's atoms, and its marks are the means around their 10% and 90% points. Its count includes its share of the bonds, so a formally empty shell has one too.", "Energies are from the Fermi level, and states are counted down to −12 eV, or −17 for Nd 5d and Al 3p. A shell may have gaps between its marks, so its centre is a mean and needn't be a level. Weight in a distant band can pull a mark far out, and the centre too.", "Densities of states are of both spins, and are converged to about 5%, except beside narrow peaks and in dips. Those at the Fermi level are averaged over about 0.1 eV, so beside a steep edge they take in its tail.", "The rest of the states lies in shells that aren't named, such as most elements' outer s, or in no orbital, as between the atoms. Most metals' empty p shells aren't projected on, so their neighbours' counts and shares take in part of that weight.", "The d shell of Nd is wide enough to take in part of the neighbours' states, so its weight in the filled states and at the Fermi level can be too high.", "These states are calculated without spin–orbit coupling, which would split Au 5d.", "The remaining notes are on the crystal's structure and ground state.", "Nd is calculated as trivalent, with its 4f electrons held in the core, so their moment and levels are left out. Its PAW file is pslibrary's, regenerated with an added f projector that was set by agreement with VASP.", "The ground state's values with spin–orbit coupling are our DFT code's without it, plus the changes that VASP finds in r²SCAN, since our DFT code can't add it with our PAW files that hold 4f electrons in the core."], "values": {"filled_shells": {"Nd 5d": {"electrons_per_atom": 2.4, "centre_eV": -2.52, "lower_mark_eV": -6.8, "upper_mark_eV": -0.5}, "Au 5d": {"electrons_per_atom": 9.5, "centre_eV": -6.05, "lower_mark_eV": -7.0, "upper_mark_eV": -4.7}, "Al 3p": {"electrons_per_atom": 2.2, "centre_eV": -3.74, "lower_mark_eV": -8.1, "upper_mark_eV": -0.8}}, "states_at_the_fermi_level_per_eV_per_atom": 0.18, "mean_states_per_eV_per_atom_in_ranges_from_the_fermi_level": {"−1.5 to 0 eV": 0.4, "−0.3 to 0 eV": 0.22, "0 to 0.3 eV": 0.15, "0 to 1.5 eV": 0.24}, "shares_at_the_fermi_level_percent": {"Al 3p": 55, "Nd 5d": 15, "Au 5d": 6, "the rest": 24}, "states_at_the_fermi_level_per_eV_per_atom_of_its_element": {"Nd 5d": 0.3, "Au 5d": 0.037, "Al 3p": 0.15}}, "structure": {"cell": {"a": 8.111, "c": 21.089}, "sites": [["Nd", "6b", 0, 0, 0], ["Au", "18e", 0.3225, 0, 0.25], ["Al", "6a", 0, 0, 0.25], ["Al", "36f", 0.0099, 0.2041, 0.1371]], "relaxed_in": "r²SCAN", "starting_structure": "a measured one from the Crystallography Open Database"}, "ground_state": {"method": "r²SCAN", "program": "our DFT code", "energy_above_hull_meV_per_atom": 14, "magnetic_order_without_4f_moments": "none"}, "notes_on_the_results": {"notes": ["Within 1.5 eV of the Fermi level the density of states, per eV and atom and averaged over about 0.1 eV, is highest (0.54) at −0.70 eV. It stays above half of that from −2.68 to −0.33 eV, which reaches beyond those 1.5 eV. Within 1.5 eV of the Fermi level it is lowest (0.064) at +0.60 eV."]}, "run_times": {"this_property": ["Our DFT code, r²SCAN single point with density of states (22 atoms, 6×6×6 k-mesh, 10×10×10 k-mesh for the density of states): 42 s on 16 vCPUs (AMD EPYC)."]}}